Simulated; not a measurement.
{"formula": "LaTiAsO2", "space_group": "Cmcm", "property": "surface energy and work function", "of": {"face": "(1 1 2)", "termination": "O, with La at 0.08 Å beneath it as cut"}, "method": {"name": "r²SCAN on a slab", "program": "dft", "known_error": "In our r²SCAN tests, work functions were 0.2 eV too low on average and up to 0.7 (37 faces of 16 crystals), and five elements' mean surface energies within 21% of measurement; compounds' are untested."}, "notes": ["The surface stress is rough: in our test on one face of a metal, it went from 0.8 to 1.9 N/m with the mesh and the thickness.", "The cut breaks 9.6 La–O (2.50 to 2.53 Å), 6.4 Ti–As (2.65 Å) and 3.2 La–As (3.29 Å) bonds per nm², for the two new faces together.", "The slab is bare and stoichiometric. A learned potential (PET-OMat) chose its cut and starting positions, from which r²SCAN relaxed it. A reconstruction may have been missed, and no other thickness was tried."], "caution": "The crystal's structure or ground state is in some doubt; see the notes after the results.", "structure": {"cell": {"a": 3.796, "b": 11.726, "c": 7.131}, "sites": [["La", "4c", 0, 0.2733, 0.25], ["Ti", "4a", 0, 0, 0], ["As", "4c", 0, 0.5441, 0.25], ["O", "8f", 0, 0.1583, 0.5503]], "relaxed_in": "r²SCAN", "starting_structure": "a guess, made by putting other elements into another crystal's structure, and relaxing or resizing it with learned potentials", "slab": {"atoms": 50, "thickness_A": 12.7, "surface_cell": {"a": 6.16, "b": 10.42, "gamma": 77.0}}}, "values": {"surface_energy_J_per_m2": 0.92, "work_function_eV": 3.91, "tensile_surface_stress_averaged_over_directions_N_per_m": 1.0, "outer_atoms_move_out_from_slab_middle_A": {"O": 0.11}}, "ground_state": {"method": "r²SCAN", "program": "dft", "energy_above_hull_meV_per_atom": 0, "magnetic_order": "none"}, "notes_on_the_results": {"notes": ["The slab has a gap of 0.11 eV, at whose middle the Fermi level is taken.", "The remaining notes are on the crystal's structure and ground state.", "The ground state's bands, in r²SCAN, touch or overlap only slightly, and that functional can close a real gap."]}, "run_times": {"this_property": ["The learned potential PET-OMat, first guess at the structure, which DFT may not use (10 atoms): 8 s on 4 vCPUs (Intel Xeon).", "The learned potential PET-OMat, screening and relaxations of candidate slabs, 3 runs (at most 112 atoms): from 41 s (1 face) to 5.8 min (15 faces) on 16 vCPUs (AMD EPYC), summing to 7.6 min.", "r²SCAN relaxation in a fixed cell, 4 runs (cell with vacuum): from 71 s to 2.1 min (both of those: 40 atoms, 30 k-points, 8 steps) on 16 vCPUs (AMD EPYC), summing to 6.3 min.", "r²SCAN single point, 7 runs: from 38 s (20 atoms, 720 k-points) to 1.9 min (50 atoms, 54 k-points, cell with vacuum) on 16 vCPUs (AMD EPYC), summing to 8.5 min.", "r²SCAN single point with band energies, 3 runs (cell with vacuum): from 58 s (60 atoms, 40 k-points, bands at 14 k-points) to 2.3 min (40 atoms, 72 k-points, bands at 20 k-points) on 16 vCPUs (AMD EPYC), summing to 5.1 min.", "Together these used 7.3 vCPU-hours.", "These runs were for 4 cuts of its faces together."]}}